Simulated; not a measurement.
{"formula": "Ba2NiWO6", "space_group": "Fm-3m", "property": "sound speeds, the Debye temperature, and rough estimates of the thermal conductivity", "method": {"name": "Christoffel's equation for sound, starting from the crystal as relaxed in r²SCAN+D4", "program": "dft", "run_in": "r²SCAN+D4", "by_quantity": ["Debye temperature, longitudinal speed of sound, transverse speed of sound: r²SCAN+D4, from the elastic constants"], "in_general": "The elastic constants, from strained cells in the ground state's own method, give the speeds and the Debye temperature. Cahill's model gives the conductivity of a glass, and Slack's formula a rough one for the crystal, with no scattering calculated and the anharmonicity guessed from Poisson's ratio. In our test on 51 measured crystals, with r²SCAN's elastic constants, Slack's was typically off by a factor of 2.6, either way. The ground state's own program gives the stresses. Our own scripts fit the elastic constants to them, and apply the published formulas."}, "structure": {"cell": {"a": 8.052}, "sites": [["Ba", "8c", 0.25, 0.25, 0.25], ["Ni", "4a", 0, 0, 0], ["W", "4b", 0.5, 0.5, 0.5], ["O", "24e", 0.2606, 0, 0]], "relaxed_in": "r²SCAN+D4", "starting_structure": "a measured one from the Crystallography Open Database"}, "values": {"longitudinal_sound_speed_of_a_polycrystal_in_km/s": 5.68, "shear_sound_speed_of_a_polycrystal_in_km/s": 3.17, "Debye_mean_of_the_sound_speeds_in_km/s": 3.51, "highest_sound_speed_in_any_direction_in_km/s": 5.92, "lowest_sound_speed_in_any_direction_in_km/s": 2.76, "acoustic_impedance_of_a_polycrystal_in_MRayl": 44.4, "Debye_temperature_from_the_elastic_constants_in_K": 444, "least_lattice_thermal_conductivity_at_300_K_by_Cahill's_model_in_W/(m_K)": 1.05, "lattice_thermal_conductivity_at_300_K_by_Slack's_formula_in_W/(m_K)": 10.8}, "notes_on_the_results": {"notes": ["Sound, from the elastic constants by the DFT code's r²SCAN+D4: in a polycrystal 5.68 km/s lengthwise and 3.17 in shear, from a bulk modulus of 148 GPa, a shear modulus of 78.3 GPa and a density of 7.80 g/cm³. Its acoustic impedance is 44.4 MRayl.", "The three waves' speeds in km/s are 5.39, 3.48 and 3.48 along a. Over all directions they range from 2.76 to 5.92.", "Debye temperature: 444 K, from a mean speed of 3.51 km/s, which is over the single crystal's directions and weights the slowest waves most.", "Cahill's model gives 1.05 W/(m K) at 300 K for the conductivity that its lattice would have as a glass, which is roughly the least that it could have.", "Slack's formula gives 11 W/(m K) at 300 K, for 10 atoms in the primitive cell and a Grüneisen parameter of 1.63, which is only guessed from Poisson's ratio, 0.27. No scattering of phonons was calculated.", "A scan of these strained cells with the program dftd4 found no sharp step in D4."]}, "run_times": {"this_calculation": ["r²SCAN+D4 relaxation in a fixed cell for the elastic constants, 5 runs (20 atoms, 108 k-points, spin-polarised): from 11 s (3 steps) to 29 s (4 steps) on 16 vCPUs (AMD EPYC), summing to 1.8 min.", "dftd4, D4 dispersion coefficients under strain (20 atoms): 3 s on 4 vCPUs (AMD EPYC).", "Together these used 29 vCPU-minutes."]}}